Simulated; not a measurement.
{"formula": "Al7BN8", "space_group": "Cm", "property": "spin–orbit splittings at the band edges", "method": {"name": "r²SCAN with spin–orbit coupling", "program": "dft", "known_error": "In our tests on 11 semiconductors with no atom heavier than tellurium, r²SCAN's split-off energies were typically 5% under the measured ones (in Carrier and Wei, arXiv:cond-mat/0403409), while its gaps are usually too narrow, and its spin splittings have had only one test against measurement (Sakano et al., arXiv:1205.3005)."}, "notes": ["The bands, and so the gap, were made self-consistent with spin–orbit coupling, with no atom moved.", "The remaining notes are on the crystal's structure and ground state.", "The gap in r²SCAN is typically 20 to 30% too narrow, by our tests."], "values": {"r²SCAN_gap_without_the_coupling_eV": 4.34, "r²SCAN_gap_with_the_coupling_eV": 4.34, "valence_top_at": "Γ", "conduction_bottom_at": "Γ", "valence_spin_splitting_meV": 0, "valence_spin_splitting_coefficient_α_eV_Å": "under 0.05", "conduction_spin_splitting_meV": 0, "conduction_spin_splitting_coefficient_α_eV_Å": "under 0.05"}, "structure": {"cell": {"a": 9.765, "b": 6.091, "c": 7.182, "beta": 132.7}, "sites": [["Al", "2a", 0, 0, 0], ["Al", "2a", 0.0951, 0, 0.6771], ["Al", "2a", 0.5158, 0, 0.004], ["Al", "4b", 0.2637, 0.2519, 0.5113], ["Al", "4b", 0.3422, 0.2446, 0.1726], ["B", "2a", 0.5887, 0, 0.6741], ["N", "2a", 0.3235, 0, 0.0039], ["N", "2a", 0.4203, 0, 0.6709], ["N", "2a", 0.7938, 0, 0.9766], ["N", "2a", 0.9055, 0, 0.6749], ["N", "4b", 0.0727, 0.2707, 0.5221], ["N", "4b", 0.1504, 0.2458, 0.1743]], "relaxed_in": "r²SCAN", "starting_structure": "an ordered model of a disordered alloy, made by putting other elements into a structure from the Materials Project or the Crystallography Open Database and relaxing it with the learned potential PET-OMat"}, "ground_state": {"method": "r²SCAN", "program": "dft", "energy_above_hull_meV_per_atom": 136, "magnetic_order": "none"}, "notes_on_the_results": {"notes": ["Without the coupling, the valence edge at Γ has three levels within 147 meV. With it, the second pair of levels there lies 123 meV lower than the first, and the third 149 meV lower. The closest fit to one threefold level has a split-off energy of 19 meV. That doesn't count as a value, since unrelated levels can fit so small an energy by chance.", "Without the coupling, the conduction edge isn't a threefold level that lies clear of the other bands, so it gets no split-off energy.", "Spins at the valence edge: the band's two branches lie within 1 meV of each other. Near Γ they have no splitting that is linear in k, or one with a coefficient under 0.05 eV Å.", "Spins at the conduction edge: the band's two branches lie within 1 meV of each other. Near Γ they have no splitting that is linear in k, or one with a coefficient under 0.05 eV Å."]}, "run_times": {"this_property": ["r²SCAN+SOC single point with band energies (16 atoms, 4×4×4 k-mesh, with a search for the band edges over many further k-points): 16 s on 16 vCPUs (AMD EPYC)."]}}